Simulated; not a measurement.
{"step": "CH3C* → CH2C* + H*", "face": "tetragonal MoSi₂(110)", "about": "Part of a network of reactions for the thermal atomic layer deposition of MoSi2 on itself. The slab was cut from the crystal at rev-vdW-DF2's lattice (a = 3.215, c = 7.867 Å), and is 6.8 Å thick, with its lowest 50% of atoms held and Mo and Si outermost. In rev-vdW-DF2 its surface energy is 8% above that of the lowest face that was tried, (112), at chemical potentials midway between those of the film's equilibria with its two neighbouring solids. In rev-vdW-DF2's tests of this slab with Cl, CO and an adatom, a finer k-mesh than the energies' moved an energy of adsorption by up to 0.005 eV (0.2%), a wider cell (where the site was the same) by 0.007 eV (0.3%), and more held layers by 0.04 eV (2.1%), where the percentages are of those energies' mean size. The film is taken to be this form of the crystal, though it may grow in another, or be amorphous.", "method": "Plane-wave PAW DFT in our DFT code. rev-vdW-DF2 made the structures and vibrations, from starts that learned potentials proposed, and r²SCAN+rVV10, optB88-vdW and RPBE are single points on those structures. optB88-vdW is close kin to rev-vdW-DF2, so their agreement shows little, and RPBE has no dispersion, so it binds large fragments too weakly. A star marks what is adsorbed. Each fragment is alone in its cell on a clean face, where a film that grows is crowded and rough. Energies are electronic, with no zero-point energy unless they say so. The slab is Mo28Si56, with its lowest 42 atoms held, in a cell of 1.25 nm² by 22.5 Å, with a dipole correction. Its k-mesh is 2×2 shifted for structures and 3×3 for energies, which are extrapolated from a Gaussian smearing of 0.2 eV. Each energy had a search for lower electronic states. rev-vdW-DF2's also tested for a magnet, and the other methods have spin only where it found one. Wavenumbers are with the slab held still, so by the reduced mass the stretch of a bond to one of its atoms is too low, by up to about half where that atom is much the lighter. Reactants and products are each at their lowest found, and apart, from runs that aren't among those timed here. Atoms count as bonded within 1.22 times the sum of their covalent radii plus 0.1 Å, and hollows of different stacking aren't told apart.", "search": "The learned potential PET-MAD began 18 scans and 40 guesses with the bonds half made, and refined the lowest, which it also tried at 24 other places. Another learned potential climbed from 32 copies of the lowest tops. DFT tried 2 of the lowest paths, and a lower one may exist. Moves between sites and conformers are taken to be faster than the step. One calculator jumped between all these structures, which is the likely cause of any warning on its trajectory's energy.", "known_errors": ["Against 15 barriers of small molecules on Ru, Rh, Ir and NiAl, derived from measurements (three are those of functionals that match molecular beams, one of them RPBE), the mean absolute error was 0.41 eV (46% of the mean size) in rev-vdW-DF2, 0.50 (55%) in r²SCAN+rVV10, 0.35 (39%) in optB88-vdW and 0.16 (18%) in RPBE. On average rev-vdW-DF2 put the 7 from the gas 0.56 eV (77%) too low, the 5 splittings on the surface 0.29 eV (31%) too low and the 3 recombinations 0.28 eV (22%) too high. In rev-vdW-DF2, 29 differences between them of over 0.2 eV (0.87 on average) were 58% off, and 86% had the right sign. So rev-vdW-DF2 missed our pass mark (0.2 eV and 25%, with differences under 50% off and 85% right in sign). RPBE met it. Trends between faces are barely tested. No measured case had a halogen, a precursor or a large ligand, or was on Mo or a silicide.", "A random 162 steps were searched again on PET-MAD alone, about three times as hard and from another seed. In rev-vdW-DF2 its top was over 0.1 eV lower (about 14% of a typical barrier) in 24, and that much higher in 11. Only 10 of the lower ones were converged saddles that lead to the products, and those were at most 0.5 eV lower.", "As a test of the program alone, VASP made r²SCAN+rVV10 single points on the same structures for 1099 steps of smaller fragments without spin. Its barriers differed from our DFT code's by a mean 0.004 eV (0.6% of their mean size), and by at most 0.03."], "outcome": "The top is a saddle that was converged on DFT's forces, with a negative curvature along its mode. DFT relaxations from its two sides gave the structures before and after it. Those could stop at 0.05 eV/Å, so either may be a shelf and no true minimum.", "top_above_the_reactants_eV": {"rev-vdW-DF2": 0.55, "r²SCAN+rVV10": 0.54, "optB88-vdW": 0.62, "RPBE": 0.82, "range": "0.28 eV, 44% of their mean size (0.08 eV without RPBE)"}, "reaction_energy_eV": {"rev-vdW-DF2": 0.33, "r²SCAN+rVV10": 0.4, "optB88-vdW": 0.34, "RPBE": 0.53, "range": "0.20 eV, 50% of their mean size (0.07 eV without RPBE)", "signs": "agree"}, "rates": {"about": "By transition-state theory, at kT/h over the highest in free energy of the top and the two sides, with no tunnelling, diffusion or count of equivalent paths. Where two fragments meet, a constant is per site, and is to be multiplied by both coverages. The adsorbate's atoms vibrate harmonically on a rigid slab, with imaginary modes and those under 50 cm⁻¹ raised to that, which understates the entropy of what is loosely bound.", "°C": [200, 300, 400], "forward": {"rev-vdW-DF2_zero_point_change_to_the_top_eV": -0.13, "rev-vdW-DF2_prefactor_over_the_top_at_300_°C_per_s": "6.5e+11", "log10_rate_constant_per_s": {"rev-vdW-DF2": [7.4, 8.2, 8.7], "r²SCAN+rVV10": [7.4, 8.2, 8.8], "optB88-vdW": [6.6, 7.5, 8.2], "RPBE": [4.5, 5.8, 6.7], "range": [2.9, 2.4, 2.1], "range_without_RPBE": [0.8, 0.7, 0.6]}}, "backward": {"rev-vdW-DF2_zero_point_change_to_the_top_eV": 0.02, "rev-vdW-DF2_prefactor_over_the_top_at_300_°C_per_s": "3.7e+12", "log10_rate_constant_per_s": {"rev-vdW-DF2": [10.0, 10.5, 10.8], "r²SCAN+rVV10": [10.8, 11.1, 11.4], "optB88-vdW": [9.5, 10.0, 10.4], "RPBE": [9.3, 9.9, 10.3], "range": [1.5, 1.2, 1.1], "range_without_RPBE": [1.3, 1.1, 1.0]}}}, "in_rev-vdW-DF2": {"apart": {"CH3C*": "C to 2 Mo and 2 Si", "CH2C*": "C to 1 Mo and 2 Si; C to 1 Mo", "H*": "H to 1 Mo"}, "along_the_path": {"before": {"eV_against_the_top_on_the_structures_mesh": -0.51, "parting_C2–H4_Å": 1.15, "bonded": "C to 2 Mo and 2 Si"}, "top": {"eV_against_the_top_on_the_structures_mesh": 0.0, "parting_C2–H4_Å": 1.83, "bonded": "C to 2 Mo and 2 Si; C to 1 Mo; H to 1 Mo"}, "after": {"eV_against_the_top_on_the_structures_mesh": -0.14, "parting_C2–H4_Å": 2.55, "bonded": "C to 2 Mo and 2 Si; C to 1 Mo; H to 1 Mo and 1 Si"}}, "at_the_top": {"bonds_to_the_slab_Å": {"C1–Si(s)": [1.86, 1.86], "C1–Mo(s)": [2.31, 2.62], "C2–Mo(s)": [2.41], "H4–Mo(s)": [1.76]}, "own_bonds_Å": {"C1–C2": 1.44, "C2–H3": 1.09, "C2–H5": 1.09}, "bader_charge_e": -1.81, "bader_charges_e": {"C1": -1.63, "C2": -0.09, "H3": 0.04, "H4": -0.18, "H5": 0.04}, "work_function_eV": {"clean": 4.45, "with_it": 4.33}, "d_band_centre_of_the_bonded_atoms_when_clean_eV": -0.11, "largest_move_of_a_slab_atom_Å": 0.27, "wavenumbers_cm-1": "591i 227 253 323 425 490 641 810 996 1067 1186 1429 1727 3004 3081", "structure_Å": "C1 0.00 0.00 0.94; C2 0.83 0.33 2.07; H3 1.26 -0.49 2.65; H4 2.49 0.98 1.64; H5 0.62 1.23 2.64; Si(s) -0.66 1.44 -0.04; Si(s) 0.27 -1.55 -0.04; Mo(s) 1.97 0.72 -0.02; Mo(s) -2.28 -0.80 -0.07"}}, "run_times": ["a search for a fragment's poses with the learned potential PET-MAD (89 atoms): 132 s on 16 vCPUs (Intel Xeon).", "a search for a step's saddles with the learned potential PET-MAD (89 atoms): 1,226 s on 16 vCPUs (Intel Xeon).", "rev-vdW-DF2 search for a saddle and its ends in our DFT code, with the learned potential PET-MAD choosing the steps (89 atoms): 784 s on 16 vCPUs (Intel Xeon).", "rev-vdW-DF2 relaxation of a slab in our DFT code (84 atoms): 23 s on 16 vCPUs (AMD EPYC).", "rev-vdW-DF2 single point on a slab in our DFT code, with a search for lower electronic states, 3 runs (84 to 89 atoms): 35 to 436 s each on 16 vCPUs (AMD EPYC, Intel Xeon).", "r²SCAN+rVV10 single point on a slab in our DFT code, with a search for lower electronic states, 2 runs (84 to 89 atoms): 251 to 285 s each on 16 vCPUs (Intel Xeon).", "optB88-vdW single point on a slab in our DFT code, with a search for lower electronic states, 2 runs (84 to 89 atoms): 63 to 84 s each on 16 vCPUs (Intel Xeon).", "RPBE single point on a slab in our DFT code, with a search for lower electronic states, 2 runs (84 to 89 atoms): 40 to 101 s each on 16 vCPUs (Intel Xeon).", "searches for saddles and their ends with a learned potential, and not DFT (89 atoms): 24 s on one shared H100.", "rev-vdW-DF2 force constants of an adsorbate by finite differences in our DFT code (89 atoms): 389 s on 16 vCPUs (AMD EPYC)."]}